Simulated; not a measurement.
{"formula": "BiAsO4", "space_group": "Pmn2_1", "property": "elastic stiffness", "method": {"name": "r²SCAN, from the stresses under small strains with the atoms relaxed, at 0 K", "program": "dft", "known_error": "In our tests of r²SCAN on semiconductors and insulators without moments, the bulk modulus was typically 6% from the measured one (167 crystals), and the shear modulus 4%, mostly too high (57)."}, "notes": ["The values leave out spin–orbit coupling.", "The remaining notes are on the crystal's structure and ground state.", "With spin–orbit coupling a gap in r²SCAN is usually too narrow, so it needn't be nearer the real one than the gap without."], "caution": "Some of these results are doubtful; see the notes after them.", "values": {"bulk_modulus_GPa": null, "shear_modulus_GPa": null, "young_modulus_GPa": null, "poisson_ratio": null, "elastically_stable": null, "elastic_constants_GPa": null, "density_g_per_cm3": 6.6}, "measured": ["Measured on BiAsO4 (phase not stated): density 7.14 g/cm³.", "Measured on BiAsO4 (monoclinic, P21/c): density 7.14 g/cm³ (298 K)."], "structure": {"cell": {"a": 7.094, "b": 5.035, "c": 4.904}, "sites": [["Bi", "2a", 0, 0.1026, 0], ["As", "2a", 0, 0.6634, 0.4612], ["O", "2a", 0, 0.3377, 0.4009], ["O", "2a", 0, 0.6912, 0.8032], ["O", "4b", 0.1818, 0.8339, 0.3124]], "relaxed_in": "r²SCAN", "starting_structure": "a calculated one from the Alexandria database"}, "ground_state": {"method": "r²SCAN", "program": "dft", "energy_above_hull_meV_per_atom": 37, "magnetic_order": "none"}, "notes_on_the_results": {"notes": ["Two cells with opposite strains lie on average 0.91 meV per atom lower than they would if their stress were linear in the strain, so the stresses give no reliable elastic constants. That happens where the structure is a shallow saddle at 0 K, so that a small strain of either sign tips its atoms off their places.", "A linear fit to the stresses all the same gives, in GPa, C₁₁ = 133, C₁₂ = 16.2, C₁₃ = 39.1, C₂₂ = 84.7, C₂₃ = 28.6, C₃₃ = 91.6, C₄₄ = 72.6, C₅₅ = −19.7, C₆₆ = 15.9 (atoms relaxed under strains of about 1%, x along a and y in the plane of a and b). By those the crystal would be mechanically unstable, but such a fit can't show that it is. These numbers may be far off, and don't count as results.", "The remaining notes are on the crystal's structure and ground state.", "The crystal lies 37 meV per atom above another structure of this formula, a measured one (COD 9011234) in space group P2_1/c.", "Without spin–orbit coupling, a wide gap in r²SCAN of an oxide of Bi is typically within about 10% of the measured edge of absorption."]}, "run_times": {"this_property": ["r²SCAN relaxation in a fixed cell for the elastic constants, 6 runs (12 atoms, 96 k-points): from 12 s to 30 s (both of those: 6 steps) on 16 vCPUs, summing to 2.2 min.", "r²SCAN relaxation in a fixed cell for the elastic constants (12 atoms, 96 k-points, 4 steps): 29 s on 4 vCPUs (Intel Xeon).", "Together these used 37 vCPU-minutes."]}}